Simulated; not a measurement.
{"step": "SiCl3CH2CHCH2* → CH2CHCH2* + SiCl3*", "face": "CoSi₂(110)", "about": "Part of a network of reactions for the thermal atomic layer deposition of CoSi2 on itself. The slab was cut from the crystal at rev-vdW-DF2's lattice (a = 5.349 Å), and is 7.6 Å thick, with its lowest 60% of atoms held and Co and Si outermost. In rev-vdW-DF2 its surface energy is 16% above that of the lowest face that was tried, (111), at chemical potentials midway between those of the film's equilibria with its two neighbouring solids. In rev-vdW-DF2's tests of this slab with Cl, CO and an adatom, a finer k-mesh than the energies' moved an energy of adsorption by up to 0.03 eV (1.8%), a wider cell (where the site was the same) by 0.02 eV (1.3%), and more held layers by 0.03 eV (1.8%), where the percentages are of those energies' mean size.", "method": "Plane-wave PAW DFT in our DFT code. rev-vdW-DF2 made the structures and vibrations, from starts that learned potentials proposed, and r²SCAN+rVV10, optB88-vdW and RPBE are single points on those structures. optB88-vdW is close kin to rev-vdW-DF2, so their agreement shows little, and RPBE has no dispersion, so it binds large fragments too weakly. A star marks what is adsorbed. Each fragment is alone in its cell on a clean face, where a film that grows is crowded and rough. Energies are electronic, with no zero-point energy unless they say so. The slab is Co30Si60, with its lowest 54 atoms held, in a cell of 1.21 nm² by 27.5 Å, with a dipole correction. Its k-mesh is 2×2 shifted for structures and 3×3 shifted for energies, which are extrapolated from a Gaussian smearing of 0.2 eV. Each energy had a search for lower electronic states. rev-vdW-DF2's also tested for a magnet, and the other methods have spin only where it found one. Wavenumbers are with the slab held still, so by the reduced mass the stretch of a bond to one of its atoms is too low, by up to about half where that atom is much the lighter. Reactants and products are each at their lowest found, and apart, from runs that aren't among those timed here. For a metal complex that any cycle doses, a whole silane, H2, O2, O3 and N2O, that is only among the forms in which it lands from the gas. Free molecules and solids were relaxed in rev-vdW-DF2 too, in cells and meshes of their own, and each method has one cutoff for them and the slab. Atoms count as bonded within 1.22 times the sum of their covalent radii plus 0.1 Å, and hollows of different stacking aren't told apart.", "search": "The learned potential PET-MAD began 36 scans and 80 guesses with the bonds half made, and refined the lowest. Another learned potential climbed from 32 copies of the lowest tops. DFT tried 3 of the lowest paths, and a lower one may exist. Moves between sites and conformers are taken to be faster than the step. One calculator jumped between all these structures, which is the likely cause of any warning on its trajectory's energy.", "known_errors": ["Against 15 barriers of small molecules on Ru, Rh, Ir and NiAl, derived from measurements (three are those of functionals that match molecular beams, one of them RPBE), the mean absolute error was 0.41 eV (46% of the mean size) in rev-vdW-DF2, 0.50 (55%) in r²SCAN+rVV10, 0.35 (39%) in optB88-vdW and 0.16 (18%) in RPBE. On average rev-vdW-DF2 put the 7 from the gas 0.56 eV (77%) too low, the 5 splittings on the surface 0.29 eV (31%) too low and the 3 recombinations 0.28 eV (22%) too high. In rev-vdW-DF2, 29 differences between them of over 0.2 eV (0.87 on average) were 58% off, and 86% had the right sign. So rev-vdW-DF2 missed our pass mark (0.2 eV and 25%, with differences under 50% off and 85% right in sign). RPBE met it. Trends between faces are barely tested. No measured case had a halogen, a precursor or a large ligand, or was on Mo or a silicide.", "A random 162 steps were searched again on PET-MAD alone, about three times as hard and from another seed. In rev-vdW-DF2 its top was over 0.1 eV lower (about 14% of a typical barrier) in 24, and that much higher in 11. Only 10 of the lower ones were converged saddles that lead to the products, and those were at most 0.5 eV lower.", "As a test of the program alone, VASP made r²SCAN+rVV10 single points on the same structures for 1099 steps of smaller fragments without spin. Its barriers differed from our DFT code's by a mean 0.004 eV (0.6% of their mean size), and by at most 0.03."], "outcome": "On the lowest proposed path DFT couldn't converge this step's saddle, so the barrier is only an estimate, which may be too high or too low. The top is no stationary point: DFT relaxed it with its reacting coordinates held where PET-MAD's path was highest, and with springs on any other bond within the adsorbate that was about to part. ", "reaction_energy_eV": {"rev-vdW-DF2": -0.36, "r²SCAN+rVV10": -0.46, "optB88-vdW": -0.19, "RPBE": -0.23, "range": "0.27 eV, 87% of their mean size (0.27 eV without RPBE)", "signs": "agree"}, "in_rev-vdW-DF2": {"apart": {"SiCl3CH2CHCH2*": "C to 1 Si (×2); Cl to 1 Co", "CH2CHCH2*": "C to 1 Co and 1 Si; C to 1 Co; C to 1 Si", "SiCl3*": "Si to 1 Co"}, "at_the_top": {"bonds_to_the_slab_Å": {"C1–Si(s)": [1.92], "C4–Si(s)": [1.94], "C6–Co(s)": [2.18], "Si9–Co(s)": [2.34], "Si9–Si(s)": [2.6], "Cl10–Co(s)": [2.53], "Cl12–Si(s)": [2.55]}, "own_bonds_Å": {"C1–C4": 1.52, "C4–C6": 1.52, "Si9–Cl10": 2.24, "Si9–Cl11": 2.1, "Si9–Cl12": 2.2}, "bader_charge_e": -1.6, "bader_charges_e": {"C1": -0.62, "C4": -0.56, "C6": -0.22, "Si9": 1.71, "Cl10": -0.65, "Cl11": -0.7, "Cl12": -0.68}, "work_function_eV": {"clean": 5.09, "with_it": 4.93}, "d_band_centre_of_the_bonded_atoms_when_clean_eV": -1.17, "largest_move_of_a_slab_atom_Å": 0.59, "wavenumbers_cm-1": "29 46 72 89 121 132 135 150 165 187 239 266 319 328 346 419 474 495 586 636 669 876 961 1009 1032 1067 1112 1155 1257 1371 1396 2906 2964 2967 2985 3026"}}, "notes": ["SiCl3CH2CHCH2* is taken as it lands from the gas, with no full bond from its Si to the slab. A form with one may be much lower, and may be the one in which it lands on another face."], "run_times": ["a search for a fragment's poses with the learned potential PET-MAD (102 atoms): 1,841 s on 16 vCPUs (Intel Xeon).", "a search for a step's saddles with the learned potential PET-MAD (102 atoms): 4,485 s on 16 vCPUs (AMD EPYC).", "rev-vdW-DF2 search for a saddle and its ends in our DFT code, with the learned potential PET-MAD choosing the steps, 2 runs (102 atoms): 1,638 to 4,223 s each on 16 vCPUs (AMD EPYC, Intel Xeon).", "rev-vdW-DF2 relaxation of a slab in our DFT code (90 atoms): 25 s on 16 vCPUs (AMD EPYC).", "rev-vdW-DF2 single point on a slab in our DFT code, with a search for lower electronic states, 3 runs (90 to 102 atoms): 54 to 509 s each on 16 vCPUs (AMD EPYC, Intel Xeon).", "r²SCAN+rVV10 single point on a slab in our DFT code, with a search for lower electronic states, 2 runs (90 to 102 atoms): 180 to 262 s each on 16 vCPUs (AMD EPYC, Intel Xeon).", "optB88-vdW single point on a slab in our DFT code, with a search for lower electronic states, 2 runs (90 to 102 atoms): 86 to 121 s each on 16 vCPUs (AMD EPYC, Intel Xeon).", "RPBE single point on a slab in our DFT code, with a search for lower electronic states, 2 runs (90 to 102 atoms): 46 to 65 s each on 16 vCPUs (AMD EPYC).", "searches for saddles and their ends with a learned potential, and not DFT (102 atoms): 31 s on one shared H100.", "rev-vdW-DF2 force constants of an adsorbate by finite differences in our DFT code, 2 runs (102 atoms): 589 to 900 s each on 16 vCPUs (AMD EPYC)."]}